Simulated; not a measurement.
{"formula": "La2AgAu4Al3", "space_group": "P-4m2", "property": "Mössbauer parameters", "of": {"nucleus": "197Au"}, "method": {"name": "r²SCAN", "program": "dft", "known_error": "Those of linear gold(I) were 11 to 38% too small, and those of square-planar gold(III) up to 1.9 mm/s off, most of all where the measured one is near zero."}, "notes": ["Spin–orbit coupling is left out, which can move the gradients at and beside Au. In our tests it moved some heavy elements' by next to nothing, and Bi's in Bi₂Se₃ by over half.", "The line was fitted to shifts from −1.47 to +2.45 mm/s, so one outside that range may be further off."], "structure": {"cell": {"a": 4.499, "c": 10.531}, "sites": [["La", "2g", 0, 0.5, 0.249], ["Ag", "1a", 0, 0, 0], ["Au", "1c", 0.5, 0.5, 0.5], ["Au", "1d", 0, 0, 0.5], ["Au", "2g", 0, 0.5, 0.8589], ["Al", "1b", 0.5, 0.5, 0], ["Al", "2g", 0, 0.5, 0.6221]], "relaxed_in": "r²SCAN", "starting_structure": "a calculated one from the Alexandria database"}, "values": {"sites": {"Au1": {"isomer_shift_mm_per_s": null, "quadrupole_splitting_mm_per_s": -0.85, "Vzz_1e21_V_per_m2": -7.98, "asymmetry": 0, "Vzz_axis": "along c"}, "Au2": {"isomer_shift_mm_per_s": null, "quadrupole_splitting_mm_per_s": -1.12, "Vzz_1e21_V_per_m2": -10.6, "asymmetry": 0, "Vzz_axis": "along c"}, "Au3": {"isomer_shift_mm_per_s": null, "quadrupole_splitting_mm_per_s": 2.01, "Vzz_1e21_V_per_m2": 17.8, "asymmetry": 0.62, "Vzz_axis": "at right angles to c"}}}, "ground_state": {"method": "r²SCAN", "program": "dft", "energy_above_hull_meV_per_atom": 53, "magnetic_order": "none"}, "notes_on_the_results": {"notes": ["The parameters are for atoms at rest. Velocities are for the γ ray of 77.3 keV. The splitting has the sign of eQVzz, for the ground level's tabulated quadrupole moment Q of +547 mb (Stone, IAEA, INDC(NDS)-0833, 2021). A site's number counts its element's sites in the structure's order.", "At Au1 the isomer shift comes out as +4.35 mm/s.", "At Au2 the isomer shift comes out as +4.37 mm/s.", "At Au3 the isomer shift comes out as +5.05 mm/s.", "By Löwdin's projections in the DFT code, Au1's d orbitals hold 9.60 electrons, and dxy + dx²−y² − (dxz + dyz)/2 − dz² is +0.01, with z along the axis of Vzz; Au2's d orbitals hold 9.59 electrons, and dxy + dx²−y² − (dxz + dyz)/2 − dz² is +0.02, with z along the axis of Vzz; Au3's d orbitals hold 9.60 electrons, and dxy + dx²−y² − (dxz + dyz)/2 − dz² is −0.04, with z along the axis of Vzz. These counts move charge from anions to cations, so they compare only between sites with like neighbours, and to about 0.03 electron. A positive imbalance makes Vzz more positive, but uneven p orbitals, which aren't counted, often outweigh it.", "The isomer shift is against a source in Pt, from the density at the nucleus by a straight line that is fitted to the measured shifts of 12 sites. It misses those by nearly a fifth of their range, so the shift isn't given as a value."]}, "run_times": {"this_property": ["r²SCAN single point with electric field gradients (10 atoms, 1,960 k-points): 4.0 min on 4 vCPUs (Intel Xeon).", "r²SCAN single point with electric field gradients on a coarser k-mesh as a check (10 atoms, 864 k-points): 66 s on 4 vCPUs (Intel Xeon).", "r²SCAN single point (10 atoms, 432 k-points): 36 s on 4 vCPUs (AMD EPYC).", "Together these used 23 vCPU-minutes."]}}